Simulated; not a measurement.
{"material": "amorphous Si₇₂Y₂₈ oxynitride with 42% N", "family": "silicate glasses and oxynitrides", "design": {"base": "Si", "second": "Y", "second_percent": 28, "third": null, "third_percent": 0, "fourth": null, "fourth_percent": 0, "nitrogen": 42}, "nominal_atomic_percent": {"N": 25.45, "O": 35.14, "Si": 28.38, "Y": 11.04}, "method": "One cell of this glass, which learned potentials quenched from the melt and DFT then relaxed. One cell's values scatter about the glass's. Springs kept the hot anions from pairing. So fast a quench leaves more disorder than a real glass has, and the composition may really crystallise or unmix. VASP then calculated the cells in r²SCAN+rVV10 at one k-point, without spin. A cell counts as relaxed if no force is over 0.15 eV/Å. A learned potential proposes how the ions follow a strain or a field, and directions in which it slides are pinned. That can leave one cell's modulus a fifth too high. The moduli are Voigt's averages, an upper bound. Neighbours are counted within 1.32 times the cation's usual distance to its three nearest anions, and their means are over the cations. The mean bond length averages each kind of bond's median. The formation energy is from the elements' crystals and molecules, whose runs had their own cutoff and k-meshes, with no correction. The electrons' responses are plain r²SCAN's. The spectrum is of independent electrons on a finer mesh, with the empty bands raised by HSE06's shift. Tauc's line is fitted where α is 30,000 to 200,000 per cm, and no gap is given where it ends well below the cells' lowest transitions. The index is at 633 nm, from ε∞ in a finite field, with that spectrum's dispersion.", "check_against_measurements": {"summary": "Against measurements on dense films and bulk glasses of oxides and oxynitrides, this method's mean error, and its root-mean-square error in a change, were: density 1% low and 5% (45 cases); Young's modulus 18% low and 21% (29 cases); index 1% high and 3% (34 cases); dielectric constant κ 3% low and 37% (76 cases); Tauc gap 13% low and 23% (31 cases, and 1 with no value). Over amorphous materials of all sorts, they were 1% high and 2% for 50 bond lengths, and 1% high and 13% for 53 coordination numbers. No formation energy or thermal conductivity was compared.", "properties": {"density": {"bar": "met", "least_change_taken_as_resolved": "12%"}, "Young's modulus": {"bar": "missed, with an error in a change of 21% (23% among films), against a bar of 11% and 64% for predicting no change", "least_change_taken_as_resolved": "26%"}, "refractive index": {"bar": "missed, with an error in a change of 4.1% among films, against a bar of 3.5% and 19% for predicting no change", "least_change_taken_as_resolved": "7%"}, "dielectric constant κ": {"bar": "missed, with an error in a change of 37% (45% among films), against a bar of 15% and 90% for predicting no change", "least_change_taken_as_resolved": "45%"}, "Tauc gap": {"bar": "missed, with an error in a change of 23%, against a bar of 9% and 39% for predicting no change", "least_change_taken_as_resolved": "26%"}, "mean bond length": {"bar": "missed, with an error in a change of 2.7% among films, against a bar of 2% and 22% for predicting no change", "least_change_taken_as_resolved": "4%"}, "mean coordination number": {"bar": "missed, with an error in a change of 13% (15% among films), against a bar of 10% and 69% for predicting no change", "least_change_taken_as_resolved": "17%"}}}, "atoms_in_the_cell": {"N": 25, "O": 35, "Si": 28, "Y": 11}, "density_g_per_cm3": 3.479, "youngs_modulus_gpa": 136.893, "mean_coordination": 4.615, "mean_bond_length_angstrom": 1.945, "formation_energy_ev_per_atom": -2.367, "bulk_modulus_gpa": 100.53, "shear_modulus_gpa": 53.766, "failures": [], "structure_from_the_learned_potential": {"cubic_cell_side_angstrom": 10.862, "positions_angstrom": {"N": [[9.878, 0.99, 9.472], [6.369, 5.135, 3.54], [3.686, 2.947, 6.925], [1.457, 3.225, 2.848], [4.219, 3.229, 9.658], [4.926, 7.107, 4.398], [7.644, 9.257, 5.667], [3.502, 1.693, 4.391], [7.694, 0.695, 3.847], [7.278, 10.481, 8.957], [4.81, 0.732, 8.518], [1.007, 9.962, 0.464], [10.742, 5.528, 2.79], [1.855, 6.45, 0.975], [3.156, 10.785, 6.602], [4.096, 8.308, 1.942], [2.065, 1.544, 8.778], [3.298, 8.282, 10.27], [8.898, 9.892, 0.192], [2.652, 5.572, 9.162], [7.806, 4.17, 7.766], [6.828, 6.334, 6.253], [0.449, 4.622, 5.344], [7.218, 6.535, 8.992], [10.301, 0.203, 2.162]], "O": [[0.297, 3.465, 9.323], [10.296, 5.858, 0.204], [0.566, 0.566, 6.928], [6.022, 9.535, 3.528], [1.488, 10.855, 4.472], [7.317, 5.265, 0.488], [9.96, 0.546, 4.978], [9.537, 7.216, 5.693], [5.03, 5.378, 7.903], [3.97, 4.425, 4.741], [6.505, 1.586, 10.689], [10.373, 5.64, 7.857], [8.502, 3.436, 4.329], [0.986, 7.732, 9.763], [5.141, 10.22, 10.854], [2.366, 0.778, 2.183], [1.991, 6.735, 6.626], [3.974, 2.849, 1.981], [7.862, 7.17, 3.822], [1.67, 9.73, 8.566], [7.157, 2.758, 2.274], [9.368, 9.245, 3.699], [5.672, 0.132, 5.833], [5.016, 5.53, 10.493], [9.43, 9.158, 8.41], [5.948, 2.653, 4.887], [0.911, 1.806, 0.329], [10.474, 8.079, 1.726], [6.038, 7.8, 0.198], [0.402, 9.031, 5.884], [3.935, 5.573, 2.276], [9.454, 3.404, 0.782], [2.288, 7.228, 3.485], [5.039, 8.951, 7.414], [3.664, 9.575, 4.378]], "Si": [[6.591, 6.463, 4.591], [1.01, 0.543, 1.387], [8.632, 8.266, 4.792], [9.307, 0.029, 3.62], [7.253, 2.428, 3.915], [2.321, 6.815, 10.203], [4.347, 2.881, 5.37], [0.152, 6.596, 1.44], [1.927, 0.251, 7.718], [4.697, 8.718, 0.372], [0.468, 1.825, 9.522], [3.04, 6.939, 2.124], [6.749, 5.452, 7.717], [3.766, 2.159, 8.436], [3.037, 0.127, 4.901], [5.983, 0.328, 9.754], [4.671, 8.65, 3.524], [4.768, 10.561, 7.147], [6.75, 10.364, 4.765], [8.941, 10.389, 9.413], [0.639, 4.309, 3.754], [0.346, 10.603, 5.571], [10.232, 9.568, 1.072], [4.173, 4.829, 9.247], [2.842, 2.198, 2.889], [1.818, 9.17, 10.08], [6.468, 6.36, 10.477], [4.733, 5.386, 3.663]], "Y": [[7.305, 8.563, 7.781], [8.56, 1.4, 0.714], [9.005, 4.878, 6.054], [0.054, 7.813, 7.726], [8.358, 4.735, 2.351], [9.098, 4.723, 9.509], [0.762, 7.011, 4.817], [0.753, 3.975, 0.745], [4.14, 7.084, 6.639], [5.494, 3.373, 0.707], [1.437, 4.507, 7.422]]}}, "structure_relaxed_by_dft": {"cubic_cell_side_angstrom": 10.847, "positions_angstrom": {"N": [[9.863, 0.98, 9.45], [6.364, 5.102, 3.515], [3.68, 2.952, 6.928], [1.464, 3.212, 2.827], [4.205, 3.234, 9.665], [4.943, 7.086, 4.355], [7.613, 9.229, 5.654], [3.498, 1.687, 4.397], [7.679, 0.7, 3.848], [7.263, 10.45, 8.965], [4.814, 0.739, 8.507], [1.009, 9.964, 0.469], [10.743, 5.517, 2.785], [1.853, 6.444, 0.974], [3.157, 10.766, 6.597], [4.08, 8.301, 1.933], [2.067, 1.529, 8.788], [3.295, 8.28, 10.246], [8.885, 9.876, 0.208], [2.624, 5.562, 9.155], [7.778, 4.136, 7.751], [6.802, 6.315, 6.231], [0.454, 4.618, 5.337], [7.186, 6.514, 8.96], [10.305, 0.206, 2.175]], "O": [[0.299, 3.459, 9.32], [10.251, 5.874, 0.219], [0.581, 0.595, 6.904], [6.016, 9.531, 3.506], [1.488, 10.839, 4.449], [7.288, 5.277, 0.487], [9.951, 0.579, 4.968], [9.519, 7.2, 5.702], [4.999, 5.367, 7.88], [3.954, 4.413, 4.725], [6.498, 1.602, 10.67], [10.353, 5.614, 7.857], [8.506, 3.429, 4.308], [0.968, 7.729, 9.766], [5.111, 10.238, 0.008], [2.404, 0.786, 2.159], [1.982, 6.73, 6.617], [4.027, 2.867, 2.03], [7.881, 7.125, 3.811], [1.645, 9.715, 8.549], [7.158, 2.75, 2.266], [9.346, 9.239, 3.71], [5.661, 0.136, 5.821], [4.987, 5.559, 10.461], [9.417, 9.127, 8.413], [5.944, 2.657, 4.887], [0.897, 1.814, 0.34], [10.488, 8.082, 1.765], [6.037, 7.824, 0.184], [0.384, 9.032, 5.882], [3.948, 5.554, 2.237], [9.433, 3.406, 0.782], [2.325, 7.166, 3.513], [5.048, 8.935, 7.407], [3.66, 9.537, 4.387]], "Si": [[6.589, 6.424, 4.564], [1.023, 0.552, 1.399], [8.616, 8.244, 4.792], [9.292, 0.038, 3.616], [7.243, 2.43, 3.909], [2.314, 6.812, 10.188], [4.339, 2.877, 5.371], [0.154, 6.595, 1.447], [1.929, 0.251, 7.709], [4.683, 8.726, 0.372], [0.463, 1.814, 9.514], [3.041, 6.919, 2.12], [6.72, 5.422, 7.692], [3.761, 2.159, 8.443], [3.038, 0.117, 4.894], [5.974, 0.335, 9.745], [4.672, 8.629, 3.512], [4.769, 10.548, 7.142], [6.739, 10.35, 4.755], [8.927, 10.367, 9.413], [0.651, 4.297, 3.745], [0.346, 10.606, 5.556], [10.223, 9.562, 1.09], [4.146, 4.831, 9.23], [2.861, 2.202, 2.887], [1.809, 9.169, 10.069], [6.443, 6.374, 10.452], [4.728, 5.351, 3.633]], "Y": [[7.301, 8.538, 7.777], [8.532, 1.405, 0.727], [9.004, 4.829, 6.06], [0.057, 7.783, 7.717], [8.369, 4.753, 2.339], [9.058, 4.713, 9.501], [0.75, 7.017, 4.8], [0.756, 3.989, 0.724], [4.14, 7.076, 6.588], [5.507, 3.402, 0.714], [1.434, 4.486, 7.406]]}}, "run_times": ["melt and quench on the learned potential PET-MAD-S 1.6 (with VASP's single points, to correct its pressure), 6 runs (99 to 104 atoms): 6,205 to 6,941 s each on 4 vCPUs (AMD EPYC).", "r²SCAN+rVV10 relaxation in VASP, 6 runs (99 to 104 atoms): 302 to 977 s each on 16 vCPUs (AMD EPYC).", "r²SCAN response to a field in VASP, 4 runs (99 to 104 atoms): 652 to 1,578 s each on 16 vCPUs (AMD EPYC, Intel Xeon).", "r²SCAN+rVV10 force constants in VASP, 4 runs (99 to 104 atoms): 373 to 733 s each on 16 vCPUs (AMD EPYC).", "r²SCAN+rVV10 elastic constants in VASP, 6 runs (99 to 104 atoms): 564 to 1,020 s each on 16 vCPUs (AMD EPYC, Intel Xeon).", "HSE06 levels in VASP, 4 runs (99 to 104 atoms): 190 to 262 s each on 16 vCPUs (AMD EPYC).", "r²SCAN optical spectrum in VASP, 4 runs (99 to 104 atoms): 603 to 682 s each on 16 vCPUs (AMD EPYC, Intel Xeon)."]}